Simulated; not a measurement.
{"formula": "ScPt3", "space_group": "Pm-3m", "property": "relaxed structure and ground state", "method": {"name": "SCAN", "program": "VASP 6.6.1", "in_general": "The crystal is relaxed with density functional theory in VASP, a plane-wave PAW code, using SCAN, a meta-GGA functional, with spin. DFT starts from a learned potential's guess (PET-MAD or PET-OMat) where that lies near the starting structure, and from the starting structure too where the guess goes far. A few collinear magnetic orders are tried wherever a moment survives, and the relaxation keeps the starting symmetry unless such an order lowers it. All this is at 0 K, for perfectly ordered crystals, without zero-point energy, spin–orbit coupling, a Hubbard U or long-range dispersion forces. VASP gives the energies, forces and stresses, and our own optimiser moves the atoms and the cell, with the stress corrected for the finite cutoff."}, "structure": {"cell": {"a": 3.942}, "sites": [["Sc", "1a", 0, 0, 0], ["Pt", "3c", 0, 0.5, 0.5]], "relaxed_in": "SCAN", "starting_structure": "a measured one from the Crystallography Open Database", "before_relaxation": {"space_group": "Pm-3m", "cell": {"a": 3.954}, "sites": [["Sc", "1a", 0, 0, 0], ["Pt", "3c", 0, 0.5, 0.5]]}}, "values": {"volume_Å3_per_atom": 15.32, "density_g_per_cm3": 17.08, "formation_energy_eV_per_atom": -1.232, "band_gap_eV": 0.0, "magnetic_order": "none"}, "measured": ["Measured at an unlisted temperature: a = 3.954 Å (Bronger, Journal of the Less-Common Metals 12, 63, 1967; COD 1523300). The relaxed volume is 0.9% smaller."], "notes_on_the_results": {"notes": ["Relaxed ScPt₃: space group Pm-3m, 4 atoms in the primitive cell, 15.32 Å³ per atom, 17.08 g/cm³", "Neighbours: Sc has 12 Pt at 2.79 Å [cuboctahedron]. Pt has 4 Sc at 2.79 Å and 8 Pt at 2.79 Å [cuboctahedron]. The shortest Sc–Sc distance is 3.94 Å.", "Formation energy: −1.232 eV per atom, from hcp Sc (space group P6_3/mmc, ferromagnetic in SCAN, unlike the real metal) and fcc Pt (space group Fm-3m, ferromagnetic in SCAN, unlike the real metal).", "Magnetism: no moments. No lower state came from starting with parallel spins.", "Band gap (SCAN): none, so it is a metal. The density of states at the Fermi level, averaged over about 0.1 eV, is 0.64 per eV per atom."]}, "run_times": {"this_calculation": ["VASP, SCAN single point, 3 runs (4 atoms, light settings): from 21 s (500 k-points) to 58 s (500 k-points, spin-polarised) on 4 vCPUs (Intel Xeon), summing to 1.9 min.", "The learned potential PET-OMat, finite-difference Hessian to precondition DFT's relaxation, 2 runs (4 atoms): 8 s each on 4 vCPUs (Intel Xeon).", "VASP, SCAN relaxation (4 atoms, 500 k-points, 3 steps): 78 s on 4 vCPUs (Intel Xeon).", "VASP, SCAN relaxation (4 atoms, 2,048 k-points, 3 steps): 2.1 min on 16 vCPUs (Intel Xeon).", "VASP, SCAN single point with band energies (4 atoms, 686 k-points, bands at 100 k-points): 71 s on 4 vCPUs (Intel Xeon).", "Together these used 52 vCPU-minutes."]}}